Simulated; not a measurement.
{"formula": "YRh6P4", "space_group": "P-6m2", "property": "relaxed structure and formation energy", "method": {"name": "r²SCAN", "program": "dft", "known_error": "On compounds other than oxides and halides in our tests, it missed measured formation enthalpies by 0.06 eV per atom and volumes by 1.6% on average. Its competing phases and elements may have used any of our builds. Put on one zero, their energies agreed within 0.13 meV per atom in nine of ten, but about one magnetic run in fifty ended in another state."}, "notes": ["A learned potential took the relaxation's first steps, and DFT finished it. No distortion of lower symmetry was looked for, except any that an order of spins or orbitals brings, so the crystal may be unstable against one.", "The hull is built from a list of measured and predicted phases of these elements, in the same method. Most of those were relaxed by a learned potential and then loosely by DFT, which in a few left the potential's cell as it was.", "In our tests the cohesive energies of 22 transition metals missed by 0.4 eV per atom on average, and a compound carries its elements' errors in proportion.", "The states at the Fermi level are averaged over about 0.1 eV.", "A label such as Rh1 counts that element's sites, in the structure's order.", "The formation energy is relative to hcp Y (ferromagnetic in r²SCAN, unlike the real metal; the moments lower that metal by about 40 meV per Y atom), fcc Rh and black P (measured enthalpies usually start from red P or else from white P, which lies higher).", "Our list of phases has no other structure of this formula, so none was compared."], "structure": {"cell": {"a": 6.956, "c": 3.716}, "sites": [["Y", "1a", 0, 0, 0], ["Rh", "3j", 0.5321, 0.4679, 0], ["Rh", "3k", 0.1962, 0.8038, 0.5], ["P", "1c", "1/3", "2/3", 0], ["P", "3k", 0.8111, 0.1889, 0.5]], "relaxed_in": "r²SCAN", "before_relaxation": {"source": "a calculated one from the Alexandria database", "space_group": "P-6m2", "cell": {"a": 7.005, "c": 3.741}, "sites": [["Y", "1a", 0, 0, 0], ["Rh", "3j", 0.5327, 0.4673, 0], ["Rh", "3k", 0.1961, 0.8039, 0.5], ["P", "1c", "1/3", "2/3", 0], ["P", "3k", 0.8106, 0.1894, 0.5]]}}, "values": {"formation_energy_eV_per_atom": -0.977, "energy_above_hull_meV_per_atom": 54, "cohesive_energy_eV_per_atom": 5.55, "band_gap_eV": 0.0, "states_at_fermi_level_per_eV_per_atom": 0.41, "unenhanced_sommerfeld_coefficient_mJ_per_K2_per_mol_of_atoms": 0.97, "density_g_per_cm3": 8.85, "volume_Å3_per_atom": 14.16, "magnetic_order": "none", "dimensions_of_bonding": 3, "is_polar": false, "nearest_neighbours_Å": {"Rh–P": 2.32, "Y–P": 2.94}, "neighbours": {"Y": "6 P at 2.94 Å and 6 Rh at 3.01 Å [YP₆ trigonal prism]", "Rh1": "5 P (1 at 2.40 and 4 at 2.51 Å) and 6 Rh (2 at 2.81 and 4 at 2.82 Å)", "Rh2": "4 P (2 at 2.32 and 2 at 2.49 Å), 6 Rh (4 at 2.82 and 2 at 2.86 Å) and 2 Y at 3.01 Å [RhP₄ tetrahedron, angles 97 to 116°]", "P1": "9 Rh (3 at 2.40 and 6 at 2.49 Å)", "P2": "6 Rh (2 at 2.32 and 4 at 2.51 Å) and 2 Y at 2.94 Å"}, "shortest_distances_of_other_pairs_Å": {"Y–Y": 3.72}, "lowest_mixture_of_other_formulas": [{"formula": "Rh2P", "space_group": "Fm-3m", "share_of_atoms": 0.818, "formation_energy_eV_per_atom": -0.844, "structure_is_from": "the Materials Project"}, {"formula": "YP", "space_group": "Fm-3m", "share_of_atoms": 0.182, "formation_energy_eV_per_atom": -1.872, "structure_is_from": "the Materials Project"}], "energy_above_that_mixture_meV_per_atom": 54}, "notes_on_the_results": {"notes": ["Through its 6 P, Y shares faces with 2 Y, edges with 12 Rh, and corners with 12 Rh. Through its 5 P, Rh1 shares edges with 2 Y and 8 Rh, and corners with 4 Y and 12 Rh (Rh–P–Rh 120 to 136°). Through its 4 P, Rh2 shares edges with 2 Y and 6 Rh, and corners with 14 Rh (Rh–P–Rh 97 to 141°).", "The relaxed crystal is itself among the listed phases, one built by analogy.", "No lower state came from starting with parallel spins."]}, "run_times": {"relaxation_and_ground_state": ["The learned potential PET-MAD, first guess at the structure, which DFT may not use (11 atoms): 13 s on 4 vCPUs (AMD EPYC).", "r²SCAN single point, 5 runs (11 atoms): from 17 s (250 k-points, light settings) to 34 s (637 k-points) on 4 vCPUs (Intel Xeon), summing to 2.2 min.", "r²SCAN relaxation (11 atoms, 270 k-points, 5 steps): 25 s on 4 vCPUs (Intel Xeon).", "r²SCAN single point with band energies (11 atoms, 396 k-points, bands at 148 k-points): 11 s on 16 vCPUs (Intel Xeon).", "Together these used 14 vCPU-minutes."]}}